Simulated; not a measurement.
{"series": "β-Hydride elimination from OEt in MH2(OEt), in the gas", "what_changes": "the central atom, M", "about": "These values are gathered from the members' own records, and the series may have further members that aren't given here. A pair of members is compared in the methods that have both. The methods disagree on it if two put it in opposite orders, each by more than any stated margin, and it's otherwise too close to tell if one is within that margin. Signs are counted likewise. A percentage is null where the mean size is within the margin. Agreement between methods doesn't show that they're right.", "quantities": [{"quantity": "the reaction's enthalpy at 298 K, in kJ/mol", "methods_and_checks": ["Single points, in Gaussian bases, on PBE0-D3(BJ) structures, with shared vibrational and spin–orbit terms. CCSD(T) is in a triple-zeta basis, with MP2's correction to quadruple zeta. A member may never have been made. The check that follows covers only the members that are marked as within it. On 16 measured enthalpies of reductive elimination (of H2, CH4, SiH4 or a halogen, mostly from groups 13 and 14), ωB97M-V is off by a mean of 11 kJ/mol (3.7%), and passes the marks that were set beforehand."], "members": [{"member": "BH2(OEt)", "ωB97M-V": 217.4, "PBE0-D3(BJ)": 225.6, "r²SCAN-D4": 221.0, "ωB97M(2)": 217.2, "CCSD(T)": 216.3}, {"member": "AlH2(OEt)", "ωB97M-V": 199.3, "PBE0-D3(BJ)": 202.7, "r²SCAN-D4": 203.7, "ωB97M(2)": 198.0, "CCSD(T)": 201.3}, {"member": "GaH2(OEt)", "ωB97M-V": 124.0, "PBE0-D3(BJ)": 131.0, "r²SCAN-D4": 131.3, "ωB97M(2)": 128.8, "CCSD(T)": 130.6}, {"member": "InH2(OEt)", "ωB97M-V": 95.2, "PBE0-D3(BJ)": 102.1, "r²SCAN-D4": 104.2, "ωB97M(2)": 100.5, "CCSD(T)": 101.7}, {"member": "PH2(OEt)", "ωB97M-V": 60.9, "PBE0-D3(BJ)": 63.2, "r²SCAN-D4": 57.4, "ωB97M(2)": 59.9, "CCSD(T)": 58.8}, {"member": "AsH2(OEt)", "ωB97M-V": 40.6, "PBE0-D3(BJ)": 44.7, "r²SCAN-D4": 40.1, "ωB97M(2)": 42.2, "CCSD(T)": 38.5}, {"member": "SbH2(OEt)", "ωB97M-V": 63.5, "PBE0-D3(BJ)": 67.1, "r²SCAN-D4": 66.1, "ωB97M(2)": 65.8, "CCSD(T)": 64.2}, {"member": "BiH2(OEt)", "ωB97M-V": 55.2, "PBE0-D3(BJ)": 60.4, "r²SCAN-D4": 61.7, "ωB97M(2)": 59.5, "CCSD(T)": 57.5}], "agreement": {"margin": 4.0, "all methods": {"on_each_member's_sign": {"agree": 8, "disagree": 0}, "on_each_pair's_order": {"agree": 26, "disagree": 1, "too_close_to_tell": 1}}, "PBE0-D3(BJ) against ωB97M-V": {"on_each_member's_sign": {"agree": 8, "disagree": 0}, "on_each_pair's_order": {"agree": 26, "disagree": 0, "too_close_to_tell": 2}, "mean_difference": 5.09, "mean_absolute_difference_as_percent_of_the_mean_size": 4.8, "mean_absolute_difference_in_changes_between_members_as_percent_of_their_mean_size": 3.2}, "r²SCAN-D4 against ωB97M-V": {"on_each_member's_sign": {"agree": 8, "disagree": 0}, "on_each_pair's_order": {"agree": 26, "disagree": 1, "too_close_to_tell": 1}, "mean_difference": 3.67, "mean_absolute_difference_as_percent_of_the_mean_size": 4.4, "mean_absolute_difference_in_changes_between_members_as_percent_of_their_mean_size": 6.4}, "ωB97M(2) against ωB97M-V": {"on_each_member's_sign": {"agree": 8, "disagree": 0}, "on_each_pair's_order": {"agree": 26, "disagree": 0, "too_close_to_tell": 2}, "mean_difference": 1.97, "mean_absolute_difference_as_percent_of_the_mean_size": 2.4, "mean_absolute_difference_in_changes_between_members_as_percent_of_their_mean_size": 4.1}, "CCSD(T) against ωB97M-V": {"on_each_member's_sign": {"agree": 8, "disagree": 0}, "on_each_pair's_order": {"agree": 26, "disagree": 0, "too_close_to_tell": 2}, "mean_difference": 1.6, "mean_absolute_difference_as_percent_of_the_mean_size": 2.7, "mean_absolute_difference_in_changes_between_members_as_percent_of_their_mean_size": 5.3}}}, {"quantity": "the saddle point's enthalpy over the separate reactants at 298 K, in kJ/mol", "methods_and_checks": ["Single points, in Gaussian bases, on PBE0-D3(BJ) structures, with shared vibrational and spin–orbit terms. CCSD(T) is in a triple-zeta basis, with MP2's correction to quadruple zeta. A member may never have been made. The check that follows covers only the members that are marked as within it. A check on 9 measured activation energies (of β-hydride elimination from alkyls of B, Al and Ga, and of the decay of SiH4, Si2H6 and GeH4) missed its marks, as only 5 gave a saddle in PBE0. With ωB97M-V added for such saddles, 9 of the same cases give one, and ωB97M-V is off by a mean of 10 kJ/mol (6.3%), and most on Si2H6, whose saddle lies under its products. Its changes between like molecules are 83% off, and too few are clear for a verdict."], "members": [{"member": "BH2(OEt)", "note": "In enthalpy the saddle lies below the separate products, so parting those takes more than this barrier.", "ωB97M-V": 201.2, "PBE0-D3(BJ)": 196.4, "r²SCAN-D4": 188.9, "ωB97M(2)": 205.0, "CCSD(T)": 209.3}, {"member": "AlH2(OEt)", "note": "In enthalpy the saddle lies below the separate products, so parting those takes more than this barrier.", "ωB97M-V": 147.9, "PBE0-D3(BJ)": 144.0, "r²SCAN-D4": 135.8, "ωB97M(2)": 151.3, "CCSD(T)": 155.1}, {"member": "GaH2(OEt)", "note": "In enthalpy the saddle lies below the separate products, so parting those takes more than this barrier.", "ωB97M-V": 121.9, "PBE0-D3(BJ)": 117.9, "r²SCAN-D4": 107.3, "ωB97M(2)": 126.3, "CCSD(T)": 127.6}, {"member": "InH2(OEt)", "ωB97M-V": 104.2, "PBE0-D3(BJ)": 101.1, "r²SCAN-D4": 91.7, "ωB97M(2)": 108.3, "CCSD(T)": 109.8}, {"member": "PH2(OEt)", "ωB97M-V": 321.2, "PBE0-D3(BJ)": 307.8, "r²SCAN-D4": 304.7, "ωB97M(2)": 326.2, "CCSD(T)": 327.2}, {"member": "AsH2(OEt)", "ωB97M-V": 283.0, "PBE0-D3(BJ)": 270.8, "r²SCAN-D4": 269.5, "ωB97M(2)": 289.3, "CCSD(T)": 289.1}, {"member": "SbH2(OEt)", "ωB97M-V": 225.4, "PBE0-D3(BJ)": 212.8, "r²SCAN-D4": 208.4, "ωB97M(2)": 230.1, "CCSD(T)": 229.4}, {"member": "BiH2(OEt)", "ωB97M-V": 201.3, "PBE0-D3(BJ)": 190.7, "r²SCAN-D4": 187.1, "ωB97M(2)": 206.4, "CCSD(T)": 205.8}], "agreement": {"margin": 4.0, "all methods": {"on_each_member's_sign": {"agree": 8, "disagree": 0}, "on_each_pair's_order": {"agree": 27, "disagree": 0, "too_close_to_tell": 1}}, "PBE0-D3(BJ) against ωB97M-V": {"on_each_member's_sign": {"agree": 8, "disagree": 0}, "on_each_pair's_order": {"agree": 27, "disagree": 0, "too_close_to_tell": 1}, "mean_difference": -8.07, "mean_absolute_difference_as_percent_of_the_mean_size": 4.0, "mean_absolute_difference_in_changes_between_members_as_percent_of_their_mean_size": 5.7}, "r²SCAN-D4 against ωB97M-V": {"on_each_member's_sign": {"agree": 8, "disagree": 0}, "on_each_pair's_order": {"agree": 27, "disagree": 0, "too_close_to_tell": 1}, "mean_difference": -14.1, "mean_absolute_difference_as_percent_of_the_mean_size": 7.0, "mean_absolute_difference_in_changes_between_members_as_percent_of_their_mean_size": 2.4}, "ωB97M(2) against ωB97M-V": {"on_each_member's_sign": {"agree": 8, "disagree": 0}, "on_each_pair's_order": {"agree": 27, "disagree": 0, "too_close_to_tell": 1}, "mean_difference": 4.6, "mean_absolute_difference_as_percent_of_the_mean_size": 2.3, "mean_absolute_difference_in_changes_between_members_as_percent_of_their_mean_size": 1.2}, "CCSD(T) against ωB97M-V": {"on_each_member's_sign": {"agree": 8, "disagree": 0}, "on_each_pair's_order": {"agree": 27, "disagree": 0, "too_close_to_tell": 1}, "mean_difference": 5.9, "mean_absolute_difference_as_percent_of_the_mean_size": 2.9, "mean_absolute_difference_in_changes_between_members_as_percent_of_their_mean_size": 1.7}}}]}